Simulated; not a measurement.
{"formula": "Y8SbP3Te4", "space_group": "R-3m", "property": "Mössbauer parameters", "of": {"nucleus": "121Sb"}, "method": {"name": "r²SCAN+rVV10", "program": "dft", "known_error": "In our tests its isomer shifts missed 16 measured ones by 0.5 mm/s on average, and its quadrupole couplings missed 83 measured ones of various elements, three of them Sb's, by 10% in the median."}, "notes": ["The parameters are for atoms at rest. Velocities are for the γ ray of 37.13 keV. The coupling is eQVzz, for the ground level's tabulated quadrupole moment Q of −543 mb (Stone, IAEA, INDC(NDS)-0833, 2021).", "The isomer shift is against InSb, from the density at the nucleus by a straight line that is fitted to the measured shifts of 16 sites. In our tests that line put InSb itself at +0.47 mm/s, and not at zero. How well it ranks similar crystals hasn't been tested.", "Spin–orbit coupling is left out, which can move the gradients at and beside Sb and Te. In our tests it moved some heavy elements' by next to nothing, and Bi's in Bi₂Se₃ by over half."], "values": {"sites": {"Sb": {"isomer_shift_mm_per_s": 1.65, "quadrupole_coupling_mm_per_s": -0.42, "Vzz_1e21_V_per_m2": 0.95, "asymmetry": 0, "Vzz_axis": "along c"}}}, "structure": {"cell": {"a": 8.361, "c": 21.121}, "sites": [["Y", "6c", 0, 0, 0.2633], ["Y", "18h", 0.1585, 0.8415, 0.594], ["Sb", "3a", 0, 0, 0], ["P", "9e", 0.5, 0, 0], ["Te", "3b", 0, 0, 0.5], ["Te", "9d", 0.5, 0, 0.5]], "relaxed_in": "r²SCAN+rVV10", "starting_structure": "a calculated one from the Alexandria database"}, "ground_state": {"method": "r²SCAN+rVV10", "program": "dft", "energy_above_hull_meV_per_atom": 29, "magnetic_order": "none"}, "notes_on_the_results": {"notes": ["By Löwdin's projections, Sb's valence shell holds 1.46 s and 3.98 p electrons, of which the p orbital along the axis of Vzz holds 1.34 electrons, and the two across it 1.32 each on average. These counts move charge from anions to cations, so they compare only between sites with like neighbours, and to about 0.03 electron. In our tests an imbalance of under 0.2 electron followed the gradient poorly. In a few test crystals an s electron was worth about −19 mm/s of shift, and a p electron +1."]}, "run_times": {"this_property": ["r²SCAN+rVV10 single point with electric field gradients, 2 runs (16 atoms): 13 s (6×6×6 k-mesh) and 14 s (448 k-points) on 16 vCPUs (AMD EPYC).", "r²SCAN+rVV10 single point (16 atoms, 8×8×8 k-mesh): 30 s on 16 vCPUs (AMD EPYC).", "Together these used 15 vCPU-minutes."]}}